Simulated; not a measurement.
{"material": "amorphous Ti₅₄Nb₂₈Ta₁₈ oxide", "family": "optical oxide films and glasses", "design": {"base": "Ti", "second": "Ta", "second_percent": 18, "third": "Nb", "third_percent": 28, "fourth": null, "fourth_percent": 0}, "nominal_atomic_percent": {"Nb": 8.67, "O": 69.04, "Ta": 5.57, "Ti": 16.72}, "method": "One cell of this glass, which learned potentials quenched from the melt and DFT then relaxed. One cell's values scatter about the glass's. Springs kept the hot anions from pairing. So fast a quench leaves more disorder than a real glass has, and the composition may really crystallise or unmix. VASP then calculated the cells in r²SCAN+rVV10 at one k-point, without spin. A cell counts as relaxed if no force is over 0.15 eV/Å. A learned potential proposes how the ions follow a strain or a field, and directions in which it slides are pinned. That can leave one cell's modulus a fifth too high. The moduli are Voigt's averages, an upper bound. Neighbours are counted within 1.32 times the cation's usual distance to its three nearest anions, and their means are over the cations. The mean bond length averages each kind of bond's median. The formation energy is from the elements' crystals and molecules, whose runs had their own cutoff and k-meshes, with no correction. The electrons' responses are plain r²SCAN's. The spectrum is of independent electrons on a finer mesh, with the empty bands raised by HSE06's shift. Tauc's line is fitted where α is 30,000 to 200,000 per cm, and no gap is given where it ends well below the cells' lowest transitions. The index is at 633 nm, from ε∞ in a finite field, with that spectrum's dispersion.", "check_against_measurements": {"summary": "Against measurements on dense films and bulk glasses of oxides and oxynitrides, this method's mean error, and its root-mean-square error in a change, were: density 1% low and 5% (45 cases); Young's modulus 18% low and 21% (29 cases); index 1% high and 3% (34 cases); dielectric constant κ 3% low and 37% (76 cases); Tauc gap 13% low and 23% (31 cases, and 1 with no value). Over amorphous materials of all sorts, they were 1% high and 2% for 50 bond lengths, and 1% high and 13% for 53 coordination numbers. No formation energy or thermal conductivity was compared.", "properties": {"density": {"bar": "met", "least_change_taken_as_resolved": "12%"}, "Young's modulus": {"bar": "missed, with an error in a change of 21% (23% among films), against a bar of 11% and 64% for predicting no change", "least_change_taken_as_resolved": "26%"}, "refractive index": {"bar": "missed, with an error in a change of 4.1% among films, against a bar of 3.5% and 19% for predicting no change", "least_change_taken_as_resolved": "7%"}, "dielectric constant κ": {"bar": "missed, with an error in a change of 37% (45% among films), against a bar of 15% and 90% for predicting no change", "least_change_taken_as_resolved": "57%"}, "Tauc gap": {"bar": "missed, with an error in a change of 23%, against a bar of 9% and 39% for predicting no change", "least_change_taken_as_resolved": "26%"}, "mean bond length": {"bar": "missed, with an error in a change of 2.7% among films, against a bar of 2% and 22% for predicting no change", "least_change_taken_as_resolved": "4%"}, "mean coordination number": {"bar": "missed, with an error in a change of 13% (15% among films), against a bar of 10% and 69% for predicting no change", "least_change_taken_as_resolved": "17%"}}}, "atoms_in_the_cell": {"Nb": 9, "O": 69, "Ta": 5, "Ti": 17}, "density_g_per_cm3": 5.083, "youngs_modulus_gpa": 126.039, "mean_coordination": 5.903, "mean_bond_length_angstrom": 1.967, "formation_energy_ev_per_atom": -3.118, "bulk_modulus_gpa": 101.028, "shear_modulus_gpa": 48.774, "failures": [], "structure_from_the_learned_potential": {"cubic_cell_side_angstrom": 10.598, "positions_angstrom": {"Nb": [[6.849, 8.044, 6.375], [9.581, 5.417, 5.374], [2.044, 6.009, 4.367], [0.489, 2.784, 3.979], [8.087, 1.605, 2.12], [0.202, 7.472, 10.05], [2.641, 6.53, 1.047], [2.805, 4.643, 8.803], [9.703, 4.28, 0.503]], "O": [[2.502, 1.143, 9.916], [9.47, 2.199, 3.326], [1.212, 4.319, 7.916], [0.138, 9.742, 3.497], [10.293, 9.45, 10.143], [4.752, 3.803, 9.133], [6.022, 6.409, 5.967], [4.962, 8.413, 7.599], [2.983, 4.312, 4.81], [1.793, 9.775, 8.725], [7.281, 7.696, 8.253], [7.42, 1.323, 5.068], [3.136, 2.68, 7.72], [9.701, 3.383, 9.425], [3.769, 6.793, 4.647], [4.028, 2.791, 1.419], [1.784, 6.463, 9.526], [9.228, 4.787, 7.234], [6.306, 7.032, 3.21], [8.844, 2.102, 6.979], [8.542, 10.408, 2.454], [2.887, 10.481, 6.357], [1.733, 8.318, 0.605], [9.426, 6.064, 9.826], [0.859, 6.091, 5.776], [4.098, 9.067, 10.136], [3.809, 5.608, 10.448], [0.326, 3.145, 1.262], [3.19, 9.41, 3.766], [0.673, 1.41, 7.891], [9.854, 8.047, 1.371], [4.384, 1.871, 3.796], [1.123, 8.605, 5.481], [8.107, 9.19, 5.295], [10.562, 3.546, 5.67], [8.813, 0.055, 8.46], [5.585, 3.635, 6.374], [1.451, 7.113, 2.937], [0.905, 0.545, 1.291], [6.672, 1.909, 8.664], [8.722, 5.57, 1.91], [10.041, 10.167, 6.367], [5.164, 1.288, 6.134], [3.729, 5.484, 7.303], [6.715, 10.06, 7.151], [9.57, 7.13, 4.139], [7.11, 5.036, 8.991], [6.137, 4.765, 1.389], [5.438, 4.346, 3.95], [3.957, 7.57, 1.858], [6.795, 9.569, 10.047], [8.981, 0.892, 0.368], [5.426, 8.962, 5.205], [8.277, 3.254, 1.065], [8.517, 6.844, 6.368], [2.932, 5.173, 2.404], [10.357, 7.956, 8.238], [1.141, 1.269, 4.782], [4.425, 0.535, 8.3], [2.162, 3.579, 10.284], [2.092, 2.713, 2.893], [3.391, 0.409, 1.423], [6.424, 1.191, 0.796], [8.114, 4.808, 4.378], [6.547, 2.199, 2.972], [5.907, 6.905, 10.33], [5.525, 9.926, 2.603], [0.259, 4.881, 3.645], [0.576, 5.828, 0.954]], "Ta": [[8.249, 0.355, 6.452], [2.142, 2.163, 0.947], [10.307, 3.069, 7.661], [7.485, 0.645, 9.795], [4.82, 8.399, 3.409]], "Ti": [[10.581, 9.812, 8.278], [10.196, 6.619, 2.445], [10.001, 8.835, 4.842], [2.516, 0.97, 8.013], [5.706, 5.094, 10.269], [4.99, 1.065, 2.096], [5.655, 8.343, 9.354], [3.835, 3.664, 3.104], [8.328, 6.092, 8.284], [4.638, 5.255, 5.762], [2.646, 9.881, 10.578], [5.083, 2.435, 7.825], [10.082, 10.028, 1.435], [6.959, 5.399, 2.911], [1.871, 10.069, 4.735], [5.912, 2.393, 4.864], [4.706, 10.127, 6.74]]}}, "structure_relaxed_by_dft": {"cubic_cell_side_angstrom": 10.612, "positions_angstrom": {"Nb": [[6.858, 8.061, 6.395], [9.58, 5.432, 5.382], [2.05, 6.009, 4.373], [0.497, 2.8, 3.959], [8.095, 1.587, 2.146], [0.201, 7.459, 10.069], [2.652, 6.528, 1.055], [2.802, 4.677, 8.801], [9.721, 4.272, 0.519]], "O": [[2.477, 1.142, 9.909], [9.491, 2.206, 3.314], [1.234, 4.307, 7.887], [0.128, 9.744, 3.548], [10.316, 9.446, 10.145], [4.76, 3.838, 9.131], [6.039, 6.422, 5.967], [4.978, 8.43, 7.6], [2.981, 4.313, 4.818], [1.778, 9.784, 8.714], [7.296, 7.715, 8.268], [7.464, 1.338, 5.054], [3.159, 2.676, 7.738], [9.769, 3.421, 9.445], [3.777, 6.8, 4.644], [4.038, 2.806, 1.419], [1.77, 6.444, 9.506], [9.242, 4.805, 7.246], [6.308, 7.042, 3.207], [8.819, 2.11, 7.058], [8.56, 10.405, 2.454], [2.891, 10.529, 6.353], [1.748, 8.305, 0.577], [9.416, 6.085, 9.872], [0.839, 6.112, 5.77], [4.103, 9.107, 10.134], [3.818, 5.627, 10.47], [0.354, 3.14, 1.291], [3.171, 9.4, 3.791], [0.683, 1.442, 7.861], [9.894, 8.043, 1.363], [4.397, 1.878, 3.808], [1.121, 8.627, 5.531], [8.12, 9.193, 5.332], [10.542, 3.542, 5.654], [8.827, 0.027, 8.479], [5.589, 3.639, 6.372], [1.446, 7.137, 2.958], [0.912, 0.514, 1.288], [6.647, 1.908, 8.72], [8.747, 5.567, 1.917], [10.052, 10.201, 6.387], [5.201, 1.285, 6.15], [3.735, 5.48, 7.287], [6.719, 10.087, 7.18], [9.567, 7.14, 4.139], [7.134, 5.047, 9.011], [6.159, 4.78, 1.379], [5.44, 4.37, 3.947], [3.947, 7.585, 1.877], [6.833, 9.566, 10.093], [9.0, 0.883, 0.383], [5.444, 8.975, 5.213], [8.305, 3.227, 1.073], [8.535, 6.866, 6.378], [2.931, 5.186, 2.426], [10.348, 7.935, 8.245], [1.126, 1.278, 4.769], [4.417, 0.527, 8.308], [2.19, 3.592, 10.283], [2.118, 2.714, 2.895], [3.393, 0.426, 1.397], [6.438, 1.174, 0.808], [8.117, 4.817, 4.385], [6.535, 2.221, 2.962], [5.892, 6.918, 10.312], [5.508, 9.949, 2.622], [0.263, 4.898, 3.636], [0.592, 5.833, 0.955]], "Ta": [[8.254, 0.369, 6.475], [2.15, 2.175, 0.932], [10.315, 3.099, 7.65], [7.505, 0.636, 9.814], [4.825, 8.405, 3.432]], "Ti": [[10.582, 9.783, 8.268], [10.223, 6.619, 2.464], [10.014, 8.826, 4.884], [2.488, 0.971, 8.003], [5.713, 5.098, 10.27], [5.004, 1.073, 2.094], [5.666, 8.375, 9.367], [3.839, 3.66, 3.108], [8.347, 6.113, 8.303], [4.663, 5.262, 5.757], [2.636, 9.899, 10.588], [5.08, 2.441, 7.834], [10.095, 10.029, 1.402], [6.961, 5.403, 2.91], [1.85, 10.083, 4.742], [5.933, 2.396, 4.873], [4.697, 10.14, 6.765]]}}, "run_times": ["melt and quench on the learned potential PET-MAD-S 1.6 (with VASP's single points, to correct its pressure), 6 runs (97 to 100 atoms): 4,938 to 10,208 s each on 4 vCPUs (AMD EPYC, Intel Xeon).", "r²SCAN+rVV10 relaxation in VASP, 6 runs (97 to 100 atoms): 317 to 8,327 s each on 16 vCPUs (AMD EPYC, Intel Xeon).", "r²SCAN response to a field in VASP, 4 runs (97 to 100 atoms): 1,441 to 2,931 s each on 16 vCPUs (AMD EPYC, Intel Xeon).", "r²SCAN+rVV10 force constants in VASP, 4 runs (97 to 100 atoms): 830 to 1,183 s each on 16 vCPUs (AMD EPYC, Intel Xeon).", "r²SCAN+rVV10 elastic constants in VASP, 6 runs (97 to 100 atoms): 899 to 2,507 s each on 16 vCPUs (AMD EPYC, Intel Xeon).", "HSE06 levels in VASP, 4 runs (97 to 100 atoms): 262 to 595 s each on 16 vCPUs (AMD EPYC, Intel Xeon).", "r²SCAN optical spectrum in VASP, 4 runs (97 to 100 atoms): 506 to 1,056 s each on 16 vCPUs (AMD EPYC, Intel Xeon)."]}